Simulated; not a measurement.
{"formula": "MgZnPo2", "space_group": "I-42d", "property": "Bader charges", "method": {"name": "r²SCAN+rVV10, with Bader's analysis of the density", "program": "our DFT code", "known_error": "In our tests on over 100 crystals, our DFT code's and VASP's mean charges of an element differed by 0.01 e in the median, and by about 0.3 e at most, in perchlorates, where our DFT code's match a calculation with all the electrons."}, "notes": ["A Bader charge is not an oxidation state: in a salt it's usually smaller, and in an alloy it also counts how the atoms share the space.", "Our own script averages the atoms' charges, and gives any maximum of the density on a bond between two like atoms of a non-metal or metalloid to those atoms.", "The values leave out spin–orbit coupling.", "The remaining notes are on the crystal's structure and ground state.", "Nearly all the compounds of Po from which the hull is built are copies of like elements' compounds, so a missing competing phase is likelier than usual.", "The ground state's two gaps alone don't show whether spin–orbit coupling has inverted the bands.", "Without spin–orbit coupling, the gap in r²SCAN+rVV10 of a compound of Pb, Bi or Po can be far wider than the real one, as it is in PbTe and Bi₂Te₃.", "With spin–orbit coupling a gap in r²SCAN+rVV10 is usually too narrow, unless the bands are inverted, so it needn't be nearer the real one than the gap without."], "values": {"mean_charges_e": {"Mg": 1.56, "Zn": 0.5, "Po": -1.03}, "mean_basin_volumes_Å3": {"Mg": 8.4, "Zn": 18.8, "Po": 53.8}}, "structure": {"cell": {"a": 6.484, "c": 12.825}, "sites": [["Mg", "4a", 0, 0, 0], ["Zn", "4b", 0, 0, 0.5], ["Po", "8d", 0.2681, 0.25, 0.125]], "relaxed_in": "r²SCAN+rVV10", "starting_structure": "a guess, made by putting other elements into another crystal's structure, with its cell estimated from like compounds, by learned potentials and a fit to DFT's volumes"}, "ground_state": {"method": "r²SCAN+rVV10", "program": "our DFT code", "energy_above_hull_meV_per_atom": 15, "magnetic_order": "none"}, "run_times": {"this_property": ["Our DFT code, r²SCAN+rVV10 single point with Bader charges (8 atoms, 147 k-points): 74 s on 4 vCPUs (Intel Xeon)."]}}